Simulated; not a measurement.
{"material": "KNbO₃/Sr₀.₅Pb₀.₅TiO₃ on SrTiO₃(001)", "family": "junctions of perovskite oxides", "design": {"substrate": "SrTiO3", "face": "001", "first": "KNbO3", "second": "Sr0.5Pb0.5TiO3"}, "junction": "KNbO₃/Sr₀.₅Pb₀.₅TiO₃ on SrTiO₃(001)", "structure": "perovskite", "substrate": "SrTiO₃", "face": "(001)", "method": {"program": "dft", "version": "0.2.0 for most permittivities and relaxations of superlattices", "settings": "PAW at 520 eV. Each layer is relaxed in r²SCAN as a strained bulk crystal. Its band edges are those of a dielectric-dependent hybrid, which is PBE0 with its share of exact exchange set once to the inverse of the layer's electronic permittivity in r²SCAN. r²SCAN adds the shifts from a finer k-mesh and from spin–orbit coupling. The potentials at the atoms of an r²SCAN superlattice line up the two layers, whose middles are held while the interfaces relax, and the barriers are the mean of its two interfaces'."}, "check_against_measurements": {"summary": "The barrier for holes was compared with five measured junctions (Schafranek et al., 2011; Treske et al., 2015; Baniecki et al., 2017; Kim et al., 2019; Hoffmann et al., 2026), which are too few for a verdict. Two of the five are photoemission values that their authors think 0.3 and 0.4 eV too small, and two more junctions were left out since laboratories disagree. Its mean error was 0.58 eV in a value, more than the measured values' mean size of 0.34 eV, and 0.43 eV in a change between two junctions, which beats predicting no change (0.73 eV) only through one of the five. Two barriers calculated as 1.1 eV were measured as 0.16 and 0.30 eV, and one calculated as −0.54 eV as 0.15 eV. HSE06, which hadn't been chosen beforehand, did better on the same five, with 0.37 eV in a value and 0.16 eV in a change. The barrier for electrons did worse than predicting no change, with a mean error of 1.2 eV on six junctions, whose values were derived from valence offsets and gaps, or from tunnelling fits that their authors call underestimates (Kim et al., 2017 and 2019; Cho et al., 2021). Alloys and the gaps are unchecked.", "properties": {"barrier for holes": {"bar": "missed, with too few cases, an error in a change of 0.43 eV, against a bar of 0.35 and 0.73 for predicting no change, and an error in a value of 0.58 eV, against a bar of 0.17", "least_change_taken_as_resolved": "0.75 eV"}}, "failed": {"barrier for electrons": "an error in a change of 0.83 eV, against a bar of 0.13 and 0.27 for predicting no change"}}, "warnings": "An alloy is one small ordered cell, the interfaces are undoped, and the atoms don't vibrate. Whether a layer could be grown, or would relax its strain, separate or take another structure, is untested. Each bulk layer keeps a centre of inversion, so a ferroelectric is calculated unpolarised. The superlattice's free planes can polarise. In five junctions with a titanate, barring their moves in the plane changed the r²SCAN line-up by up to 0.05 eV. Relaxed in the DFT code's r²SCAN, eleven alloys' lattice constants lay from 0.1% below to 0.8% above the interpolated ones, so an alloy's strains can be out by that much. Two B cations in equal amounts are in rock-salt order, whose gap may be far from a random alloy's. The layers share an AO plane at one interface and a BO₂ plane at the other, and the barriers are the mean of the two. Those planes leave no charge even where the cations' valences differ, so any electron gas is left out.", "definitions": "The barrier for electrons is the second layer's conduction edge less the first's, and that for holes is the first's valence edge less the second's. Of the four methods, the last is the result, and the only one that the check against measurements speaks of. The substrate only sets the lattice in the plane. Strain is positive under tension, against a lattice that in an alloy is interpolated linearly between calculated ones.", "barriers_from_the_first_layer_into_the_second_eV": {"r²SCAN": {"electrons": 0.597, "holes": -0.808}, "HSE06": {"electrons": 0.813, "holes": -1.11}, "dielectric-dependent hybrid": {"electrons": 0.671, "holes": -1.128}, "that hybrid with spin–orbit coupling": {"electrons": 0.684, "holes": -1.132}}, "calculated_alignment": "staggered (type II)", "layers": [{"material": "KNbO₃", "is_an_ordered_model_of_an_alloy": false, "strains_along_the_cell_vectors_in_the_plane_percent": [-2.26, -2.26], "principal_strains_in_the_plane_percent": [-2.26, -2.26], "strain_along_the_growth_percent": 0.91, "mean_bonds_A": {"Nb–O": 1.974}, "mean_B_O_B_angles_degrees": {"in the plane": 179.7, "across the plane": 179.9}, "electronic_permittivity_r2scan": 5.63, "share_of_exact_exchange": 0.178, "orbitals_of_the_edges_r2scan": {"valence": {"O 2p": 0.999}, "conduction": {"Nb 4d": 1.0}}, "gap_eV": {"r²SCAN": 2.002, "HSE06": 2.894, "dielectric-dependent hybrid": 3.028, "that hybrid with spin–orbit coupling": 2.983}, "structure_before_relaxing_A": {"symbols": ["O", "O", "O", "O", "O", "O", "O", "O", "O", "O", "O", "O", "Nb", "Nb", "Nb", "Nb", "K", "K", "K", "K"], "cell": [[5.524, 0.0, 0.0], [0.0, 5.524, 0.0], [0.0, 0.0, 8.102603]], "positions": [[1.2429, 1.5191, -0.202594], [4.0049, 1.2429, 0.202594], [1.5191, 4.2811, -0.202594], [4.2811, 4.0049, 0.202594], [0.276161, 0.0, 2.025651], [2.485839, 2.762, 2.025651], [1.2429, 1.5191, 4.253895], [4.0049, 1.2429, 3.848708], [1.5191, 4.2811, 4.253895], [4.2811, 4.0049, 3.848708], [-0.276161, 0.0, 6.076952], [3.038161, 2.762, 6.076952], [0.0, 0.0, 0.0], [2.762, 2.762, 0.0], [0.0, 0.0, 4.051302], [2.762, 2.762, 4.051302], [2.762, 0.0, 2.025651], [0.0, 2.762, 2.025651], [2.762, 0.0, 6.076952], [0.0, 2.762, 6.076952]]}, "structure_after_relaxing_A": {"symbols": ["O", "O", "O", "O", "O", "O", "O", "O", "O", "O", "O", "O", "Nb", "Nb", "Nb", "Nb", "K", "K", "K", "K"], "cell": [[5.524, 0.0, 0.0], [0.0, 5.524, 0.0], [0.0, 0.0, 8.064634]], "positions": [[1.378053, 1.383935, 8.0637], [4.140053, 1.378065, 0.000934], [1.383947, 4.145935, 8.0637], [4.145947, 4.140065, 0.000934], [0.001094, 0.00026, 2.016159], [2.760906, 2.76226, 2.016159], [1.378053, 1.383935, 4.033251], [4.140053, 1.378065, 4.031383], [1.383947, 4.145935, 4.033251], [4.145947, 4.140065, 4.031383], [5.522906, -0.00026, 6.048476], [2.763094, 2.76174, 6.048476], [0.0, -0.0, 0.0], [2.762, 2.762, 0.0], [0.0, -0.0, 4.032317], [2.762, 2.762, 4.032317], [2.762119, 2.6e-05, 2.016159], [-0.000119, 2.762026, 2.016159], [2.761881, -2.6e-05, 6.048476], [0.000119, 2.761974, 6.048476]]}}, {"material": "Sr₀.₅Pb₀.₅TiO₃", "is_an_ordered_model_of_an_alloy": true, "strains_along_the_cell_vectors_in_the_plane_percent": [-0.36, -0.36], "principal_strains_in_the_plane_percent": [-0.36, -0.36], "strain_along_the_growth_percent": 0.46, "mean_bonds_A": {"Ti–O": 1.961}, "mean_B_O_B_angles_degrees": {"in the plane": 172.2, "across the plane": 179.9}, "electronic_permittivity_r2scan": 6.53, "share_of_exact_exchange": 0.153, "orbitals_of_the_edges_r2scan": {"valence": {"O 2p": 0.734, "Pb 6s": 0.264}, "conduction": {"Ti 3d": 0.994}}, "gap_eV": {"r²SCAN": 1.791, "HSE06": 2.598, "dielectric-dependent hybrid": 2.571, "that hybrid with spin–orbit coupling": 2.535}, "structure_before_relaxing_A": {"symbols": ["O", "O", "O", "O", "O", "O", "O", "O", "O", "O", "O", "O", "Ti", "Ti", "Ti", "Ti", "Sr", "Pb", "Sr", "Pb"], "cell": [[5.524, 0.0, 0.0], [0.0, 5.524, 0.0], [0.0, 0.0, 7.857019]], "positions": [[1.2429, 1.5191, -0.196435], [4.0049, 1.2429, 0.196435], [1.5191, 4.2811, -0.196435], [4.2811, 4.0049, 0.196435], [0.276186, 0.0, 1.964255], [2.485814, 2.762, 1.964255], [1.5191, 1.2429, 4.124945], [4.2811, 1.5191, 3.732074], [1.2429, 4.0049, 4.124945], [4.0049, 4.2811, 3.732074], [-0.276186, 0.0, 5.892764], [3.038186, 2.762, 5.892764], [0.0, 0.0, 0.0], [2.762, 2.762, 0.0], [0.0, 0.0, 3.928509], [2.762, 2.762, 3.928509], [2.762, 0.0, 1.964255], [0.0, 2.762, 1.964255], [2.762, 0.0, 5.892764], [0.0, 2.762, 5.892764]]}, "structure_after_relaxing_A": {"symbols": ["O", "O", "O", "O", "O", "O", "O", "O", "O", "O", "O", "O", "Ti", "Ti", "Ti", "Ti", "Sr", "Pb", "Sr", "Pb"], "cell": [[5.524, 0.0, 0.0], [0.0, 5.524, 0.0], [0.0, -0.000432, 7.875706]], "positions": [[1.302076, 1.459472, 7.873967], [4.034613, 1.272602, 0.001596], [1.489387, 4.250966, 7.87411], [4.221924, 4.064096, 0.00174], [0.002323, -0.000108, 1.968927], [2.759431, 2.761892, 1.968927], [1.489387, 1.272387, 3.93945], [4.221924, 1.459688, 3.936113], [1.302076, 4.06388, 3.939593], [4.034613, 4.251182, 3.936257], [5.521677, -0.000324, 5.90678], [2.764569, 2.761676, 5.90678], [-0.0, 0.0, 0.0], [2.762, 2.762, -0.0], [-0.0, -0.000216, 3.937853], [2.762, 2.761784, 3.937853], [2.762085, -0.000108, 1.968927], [0.00027, 2.761892, 1.968927], [2.761915, -0.000324, 5.90678], [-0.00027, 2.761676, 5.90678]]}}], "superlattice": {"thicknesses_A": {"KNbO₃": 22.2, "Sr₀.₅Pb₀.₅TiO₃": 25.6}, "atoms_held": [1, 3, 6, 8, 11, 14, 17, 20, 23, 26, 29, 31, 34, 36, 39, 42, 45, 48, 51, 53, 56, 59, 63, 66, 70, 73, 76, 79, 82, 85, 89, 92, 95, 98, 102, 105, 108, 111, 115, 118], "structure_before_relaxing_A": {"symbols": ["O", "O", "O", "O", "O", "O", "O", "O", "O", "O", "O", "O", "O", "O", "O", "O", "O", "O", "O", "O", "O", "O", "O", "O", "O", "O", "O", "O", "O", "O", "O", "O", "O", "Nb", "Nb", "Nb", "Nb", "Nb", "Nb", "Nb", "Nb", "Nb", "Nb", "Nb", "K", "K", "K", "K", "K", "K", "K", "K", "K", "K", "K", "O", "O", "O", "O", "O", "O", "O", "O", "O", "O", "O", "O", "O", "O", "O", "O", "O", "O", "O", "O", "O", "O", "O", "O", "O", "O", "O", "O", "O", "O", "O", "O", "O", "O", "O", "O", "O", "O", "O", "Ti", "Ti", "Ti", "Ti", "Ti", "Ti", "Ti", "Ti", "Ti", "Ti", "Ti", "Ti", "Ti", "Sr", "Sr", "Sr", "Pb", "Pb", "Pb", "Sr", "Sr", "Sr", "Sr", "Pb", "Pb", "Pb"], "cell": [[5.524, 0.0, 0.0], [0.0, 5.524, 0.0], [0.0, -0.001404, 47.773788]], "positions": [[1.378053, 1.382531, 47.772854], [1.378053, 1.383935, 8.0637], [1.378053, 1.383935, 16.128334], [4.140053, 1.378065, 8.065568], [4.140053, 1.378065, 16.130202], [1.383947, 4.144531, 47.772854], [1.383947, 4.145935, 8.0637], [1.383947, 4.145935, 16.128334], [4.145947, 4.140065, 8.065568], [4.145947, 4.140065, 16.130202], [0.001094, 0.00026, 2.016159], [0.001094, 0.00026, 10.080793], [0.001094, 0.00026, 18.145427], [2.760906, 2.76226, 2.016159], [2.760906, 2.76226, 10.080793], [2.760906, 2.76226, 18.145427], [1.378053, 1.383935, 4.033251], [1.378053, 1.383935, 12.097885], [1.378053, 1.383935, 20.162519], [4.140053, 1.378065, 4.031383], [4.140053, 1.378065, 12.096017], [4.140053, 1.378065, 20.160651], [1.383947, 4.145935, 4.033251], [1.383947, 4.145935, 12.097885], [1.383947, 4.145935, 20.162519], [4.145947, 4.140065, 4.031383], [4.145947, 4.140065, 12.096017], [4.145947, 4.140065, 20.160651], [5.522906, 5.52374, 6.048476], [5.522906, -0.00026, 14.11311], [2.763094, 2.76174, 6.048476], [2.763094, 2.76174, 14.11311], [2.763094, 2.76174, 22.177744], [0.0, 0.0, -0.0], [0.0, 0.0, 8.064634], [0.0, 0.0, 16.129268], [2.762, 2.762, 8.064634], [2.762, 2.762, 16.129268], [0.0, 0.0, 4.032317], [0.0, 0.0, 12.096951], [0.0, 0.0, 20.161585], [2.762, 2.762, 4.032317], [2.762, 2.762, 12.096951], [2.762, 2.762, 20.161585], [2.762119, 2.6e-05, 2.016159], [2.762119, 2.6e-05, 10.080793], [2.762119, 2.6e-05, 18.145427], [5.523881, 2.762026, 2.016159], [5.523881, 2.762026, 10.080793], [5.523881, 2.762026, 18.145427], [2.761881, -2.6e-05, 6.048476], [2.761881, -2.6e-05, 14.11311], [0.000119, 2.761974, 6.048476], [0.000119, 2.761974, 14.11311], [0.000119, 2.761974, 22.177744], [1.302076, 1.459796, 24.144931], [1.302076, 1.459364, 32.020637], [1.302076, 1.458932, 39.896343], [4.034613, 1.272494, 24.148266], [4.034613, 1.272062, 32.023972], [4.034613, 1.27163, 39.899678], [4.034613, 1.272602, 0.001596], [1.489387, 4.25129, 24.145074], [1.489387, 4.250858, 32.02078], [1.489387, 4.250426, 39.896486], [4.221924, 4.063988, 24.14841], [4.221924, 4.063556, 32.024116], [4.221924, 4.063124, 39.899822], [4.221924, 4.064096, 0.00174], [0.002323, -0.000216, 26.115597], [0.002323, -0.000648, 33.991303], [0.002323, -0.00108, 41.867009], [2.759431, 2.761784, 26.115597], [2.759431, 2.761352, 33.991303], [2.759431, 2.76092, 41.867009], [1.489387, 1.272279, 28.08612], [1.489387, 1.271847, 35.961826], [1.489387, 1.271415, 43.837532], [4.221924, 1.45958, 28.082783], [4.221924, 1.459148, 35.958489], [4.221924, 1.458716, 43.834195], [1.302076, 4.063772, 28.086263], [1.302076, 4.06334, 35.961969], [1.302076, 4.062908, 43.837675], [4.034613, 4.251074, 28.082927], [4.034613, 4.250642, 35.958633], [4.034613, 4.25021, 43.834339], [5.521677, -0.0, 22.177744], [5.521677, -0.000432, 30.05345], [5.521677, -0.000864, 37.929156], [5.521677, -0.001296, 45.804862], [2.764569, 2.761568, 30.05345], [2.764569, 2.761136, 37.929156], [2.764569, 2.760704, 45.804862], [0.0, -0.000108, 24.14667], [0.0, -0.00054, 32.022376], [0.0, -0.000972, 39.898082], [2.762, 2.761892, 24.14667], [2.762, 2.76146, 32.022376], [2.762, 2.761028, 39.898082], [2.762, 2.762, -0.0], [0.0, -0.000324, 28.084523], [0.0, -0.000756, 35.960229], [0.0, -0.001188, 43.835935], [2.762, 2.761676, 28.084523], [2.762, 2.761244, 35.960229], [2.762, 2.760812, 43.835935], [2.762085, -0.000216, 26.115597], [2.762085, -0.000648, 33.991303], [2.762085, -0.00108, 41.867009], [0.00027, 2.761784, 26.115597], [0.00027, 2.761352, 33.991303], [0.00027, 2.76092, 41.867009], [2.761915, -0.0, 22.177744], [2.761915, -0.000432, 30.05345], [2.761915, -0.000864, 37.929156], [2.761915, -0.001296, 45.804862], [5.52373, 2.761568, 30.05345], [5.52373, 2.761136, 37.929156], [5.52373, 2.760704, 45.804862]]}, "structure_after_relaxing_A": {"symbols": ["O", "O", "O", "O", "O", "O", "O", "O", "O", "O", "O", "O", "O", "O", "O", "O", "O", "O", "O", "O", "O", "O", "O", "O", "O", "O", "O", "O", "O", "O", "O", "O", "O", "Nb", "Nb", "Nb", "Nb", "Nb", "Nb", "Nb", "Nb", "Nb", "Nb", "Nb", "K", "K", "K", "K", "K", "K", "K", "K", "K", "K", "K", "O", "O", "O", "O", "O", "O", "O", "O", "O", "O", "O", "O", "O", "O", "O", "O", "O", "O", "O", "O", "O", "O", "O", "O", "O", "O", "O", "O", "O", "O", "O", "O", "O", "O", "O", "O", "O", "O", "O", "Ti", "Ti", "Ti", "Ti", "Ti", "Ti", "Ti", "Ti", "Ti", "Ti", "Ti", "Ti", "Ti", "Sr", "Sr", "Sr", "Pb", "Pb", "Pb", "Sr", "Sr", "Sr", "Sr", "Pb", "Pb", "Pb"], "cell": [[5.524, 0.0, 0.0], [0.0, 5.524, 0.0], [0.0, -0.001404, 47.773788]], "positions": [[1.387579, 1.388987, 47.721095], [1.378053, 1.383935, 8.0637], [1.389333, 1.372706, 16.127314], [4.140053, 1.378065, 8.065568], [4.151203, 1.389179, 16.130439], [1.412491, 4.149503, 47.720889], [1.383947, 4.145935, 8.0637], [1.372962, 4.134799, 16.12952], [4.145947, 4.140065, 8.065568], [4.136211, 4.149685, 16.128092], [5e-06, -0.00151, 2.012138], [0.001094, 0.00026, 10.080793], [-0.000377, 0.000508, 18.145676], [2.76042, 2.760641, 2.021946], [2.760906, 2.76226, 10.080793], [2.761089, 2.762847, 18.146132], [1.381068, 1.374481, 4.029561], [1.378053, 1.383935, 12.097885], [1.28225, 1.479737, 20.167487], [4.150478, 1.381482, 4.028374], [4.140053, 1.378065, 12.096017], [4.009245, 1.248973, 20.205432], [1.376041, 4.14399, 4.029513], [1.383947, 4.145935, 12.097885], [1.513268, 4.277062, 20.20617], [4.144207, 4.148292, 4.028375], [4.145947, 4.140065, 12.096017], [4.23837, 4.04772, 20.168086], [5.523111, 5.523715, 6.045838], [5.522906, -0.00026, 14.11311], [2.762601, 2.761656, 6.054099], [2.763094, 2.76174, 14.11311], [2.762167, 2.761529, 22.138982], [-0.000709, 0.007228, 0.074575], [0.0, -0.0, 8.064634], [-0.00152, 0.001369, 16.132436], [2.762, 2.762, 8.064634], [2.760466, 2.763296, 16.131621], [-0.002989, -0.001872, 4.078859], [0.0, 0.0, 12.096951], [3e-05, 0.000127, 20.176431], [2.759027, 2.760012, 3.990525], [2.762, 2.762, 12.096951], [2.76182, 2.761966, 20.17557], [2.761265, 0.000447, 2.001937], [2.762119, 2.6e-05, 10.080793], [2.761644, 0.000439, 18.129144], [5.523545, 2.763006, 1.992882], [5.523881, 2.762026, 10.080793], [5.523086, 2.762741, 18.133908], [2.761194, -0.000551, 6.049119], [2.761881, -2.6e-05, 14.11311], [-0.000383, 2.761448, 6.048874], [0.000119, 2.761974, 14.11311], [-8.1e-05, 2.762035, 22.253149], [1.409669, 1.352481, 24.1583], [1.302076, 1.459364, 32.020637], [1.299499, 1.458897, 39.89314], [4.115062, 1.354018, 24.163464], [4.034613, 1.272062, 32.023972], [4.03438, 1.268692, 39.896187], [4.108697, 1.362905, -0.051874], [1.408092, 4.171274, 24.162221], [1.489387, 4.250858, 32.02078], [1.489494, 4.251931, 39.893982], [4.11368, 4.172403, 24.159166], [4.221924, 4.063556, 32.024116], [4.224595, 4.061901, 39.896281], [4.138647, 4.122648, -0.050463], [0.001252, 0.000442, 26.116522], [0.002323, -0.000648, 33.991303], [0.001289, -0.002622, 41.860165], [2.760103, 2.761595, 26.116523], [2.759431, 2.761352, 33.991303], [2.760244, 2.758644, 41.857994], [1.473054, 1.288672, 28.088275], [1.489387, 1.271847, 35.961826], [1.478146, 1.277499, 43.828959], [4.205116, 1.444201, 28.083274], [4.221924, 1.459148, 35.958489], [4.212233, 1.44448, 43.827133], [1.317505, 4.080754, 28.085569], [1.302076, 4.06334, 35.961969], [1.3103, 4.070269, 43.826844], [4.048975, 4.236744, 28.086388], [4.034613, 4.250642, 35.958633], [4.045849, 4.237166, 43.825516], [5.523634, 0.000173, 22.13889], [5.522301, 0.000297, 30.053585], [5.521677, -0.000864, 37.929156], [5.522467, -0.009836, 45.785855], [2.763379, 2.761644, 30.053515], [2.764569, 2.761136, 37.929156], [2.76328, 2.760502, 45.791673], [0.001185, -0.002203, 24.171908], [0.0, -0.00054, 32.022376], [-0.000359, -0.000612, 39.888488], [2.763382, 2.760229, 24.171205], [2.762, 2.76146, 32.022376], [2.761619, 2.760777, 39.906609], [2.761689, 2.770305, 0.048611], [0.001833, -0.002934, 28.091003], [0.0, -0.000756, 35.960229], [0.000321, 0.003872, 43.81304], [2.76483, 2.759925, 28.090681], [2.762, 2.761244, 35.960229], [2.761853, 2.763783, 43.855446], [2.762502, -0.000767, 26.116177], [2.762085, -0.000648, 33.991303], [2.761662, -0.001387, 41.862649], [0.002444, 2.758979, 26.081323], [0.00027, 2.761352, 33.991303], [-0.000584, 2.76335, 41.849898], [2.761922, 9.9e-05, 22.297959], [2.762586, -0.000918, 30.051833], [2.761915, -0.000864, 37.929156], [2.760957, 0.000963, 45.791918], [5.525766, 2.7601, 30.046857], [5.52373, 2.761136, 37.929156], [5.522842, 2.770973, 45.752279]]}}, "run_times": ["r²SCAN relaxation of a strained layer in the DFT code, 4 runs (20 atoms): 18 to 50 s each on 16 vCPUs (AMD EPYC).", "r²SCAN bands and permittivity of a strained layer in the DFT code, 2 runs (20 atoms): 72 to 104 s each on 16 vCPUs (AMD EPYC, Intel Xeon).", "r²SCAN, HSE06, dielectric-dependent hybrid and spin–orbit levels of a strained layer in the DFT code, 2 runs (20 atoms): 104 to 105 s each on 16 vCPUs (AMD EPYC).", "r²SCAN relaxation of the superlattice (120 atoms): 262 s on 16 vCPUs (AMD EPYC)."]}